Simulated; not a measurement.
{"formula": "Y5CN4", "space_group": "R-3m", "property": "relaxed structure and formation energy", "method": {"name": "r²SCAN", "program": "dft", "known_error": "On compounds other than oxides and halides in our tests, it missed measured formation enthalpies by 0.06 eV per atom and volumes by 1.6% on average. Its competing phases and elements may have used any of our builds. Put on one zero, their energies agreed within 0.13 meV per atom in nine of ten, but about one magnetic run in fifty ended in another state."}, "notes": ["A learned potential took the relaxation's first steps, and DFT finished it. No distortion of lower symmetry was looked for, except any that an order of spins or orbitals brings, so the crystal may be unstable against one.", "The hull is built from a list of measured and predicted phases of these elements, in the same method. Most of those were relaxed by a learned potential and then loosely by DFT, which in a few left the potential's cell as it was.", "In our tests the cohesive energies of 22 transition metals missed by 0.4 eV per atom on average, and a compound carries its elements' errors in proportion.", "The states at the Fermi level are averaged over about 0.1 eV.", "A label such as Y1 counts that element's sites, in the structure's order.", "The formation energy is relative to hcp Y (ferromagnetic in r²SCAN, unlike the real metal; the moments lower that metal by about 40 meV per Y atom), graphite and N₂ molecules.", "Our list of phases has no other structure of this formula, so none was compared.", "r²SCAN can give a metal moments that are too large, or that the real one lacks, and can choose the wrong order."], "caution": "Some of these results are doubtful; see the notes after them.", "values": {"formation_energy_eV_per_atom": -1.566, "energy_above_hull_meV_per_atom": 93, "cohesive_energy_eV_per_atom": 6.3, "band_gap_eV": 0.0, "states_at_fermi_level_per_eV_per_atom": 0.16, "unenhanced_sommerfeld_coefficient_mJ_per_K2_per_mol_of_atoms": 0.37, "density_g_per_cm3": 5.66, "volume_Å3_per_atom": 15.05, "magnetic_order": "antiferromagnetic", "kind_of_order_is_decided_in_this_method": false, "net_moment_μB_per_formula_unit": 0.0, "dimensions_of_bonding": 3, "is_polar": false, "nearest_neighbours_Å": {"Y–N": 2.45, "Y–C": 2.54}, "neighbours": {"Y1": "6 N at 2.45 Å and 12 Y (6 at 3.46 and 6 at 3.47 Å) [YN₆ octahedron]", "Y2": "3 N at 2.46 Å, 3 C at 2.54 Å and 12 Y (3 at 3.46, 6 at 3.47 and 3 at 3.69 Å) [YN₃C₃ octahedron]", "Y3": "6 N at 2.45 Å and 12 Y (6 at 3.46 and 6 at 3.47 Å) [YN₆ octahedron]", "C": "6 Y at 2.54 Å", "N1": "6 Y (3 at 2.45 and 3 at 2.46 Å)", "N2": "6 Y at 2.45 Å"}, "lowest_mixture_of_other_formulas": [{"formula": "YN", "space_group": "Fm-3m", "share_of_atoms": 0.8, "formation_energy_eV_per_atom": -1.959, "structure_is_from": "the Materials Project"}, {"formula": "Y3C4", "space_group": "P4/mnc", "share_of_atoms": 0.14, "formation_energy_eV_per_atom": -0.475, "structure_is_from": "the Materials Project"}, {"formula": "Y2C", "space_group": "R-3m", "share_of_atoms": 0.06, "formation_energy_eV_per_atom": -0.418, "structure_is_from": "the Materials Project"}], "energy_above_that_mixture_meV_per_atom": 93}, "structure": {"cell": {"a": 3.475, "c": 43.175}, "sites": [["Y", "3a", 0, 0, 0], ["Y", "6c", 0, 0, 0.2026], ["Y", "6c", 0, 0, 0.3987], ["C", "3b", 0, 0, 0.5], ["N", "6c", 0, 0, 0.0979], ["N", "6c", 0, 0, 0.3007]], "relaxed_in": "r²SCAN", "before_relaxation": {"source": "a calculated one from the Alexandria database", "space_group": "R-3m", "cell": {"a": 3.485, "c": 43.374}, "sites": [["Y", "3a", 0, 0, 0], ["Y", "6c", 0, 0, 0.2024], ["Y", "6c", 0, 0, 0.3988], ["C", "3b", 0, 0, 0.5], ["N", "6c", 0, 0, 0.098], ["N", "6c", 0, 0, 0.3006]]}}, "notes_on_the_results": {"notes": ["Through their 6 N, Y1 and Y3 each share edges with 12 Y, and corners with 6 Y (Y–N–Y 180°). Through its 3 C and 3 N, Y2 shares edges with 12 Y, and corners with 6 Y (Y–N/C–Y 180°).", "The magnetic order is undecided, since the lowest states are too close to rank with confidence.", "Its electrons could fill whole bands, but these overlap the next by at least 1.86 eV."]}, "run_times": {"relaxation_and_ground_state": ["The learned potential PET-MAD, first guess at the structure, which DFT may not use (10 atoms): 12 s on 4 vCPUs (AMD EPYC).", "r²SCAN single point, 5 runs (10 atoms): from 8 s (200 k-points, light settings) to 14 s (400 k-points, spin-polarised, light settings) on 4 vCPUs (AMD EPYC), summing to 55 s.", "r²SCAN single point, 9 runs (spin-polarised): from 8 s (20 atoms, 100 k-points, light settings) to 3.1 min (40 atoms, 400 k-points) on 16 vCPUs (AMD EPYC), summing to 7.3 min.", "r²SCAN relaxation, 2 runs (spin-polarised): 12 s (10 atoms, 242 k-points, 5 steps) and 66 s (40 atoms, 96 k-points, 4 steps) on 16 vCPUs (AMD EPYC).", "r²SCAN single point, 2 runs (40 atoms, 100 k-points, spin-polarised, light settings): 59 s to 1.8 min each on 16 vCPUs (AMD EPYC).", "r²SCAN single point with band energies (20 atoms, 800 k-points, bands at 86 k-points, spin-polarised): 35 s on 16 vCPUs (AMD EPYC).", "Together these used 3.3 vCPU-hours."]}}